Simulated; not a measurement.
{"formula": "Sr5InSi2", "space_group": "I4/mcm", "property": "orbital make-up of the electronic states", "method": {"name": "r²SCAN, with Löwdin's projections of the states", "program": "our DFT code", "known_error": "In our tests on 61 crystals, our DFT code and VASP agreed within 0.05 eV on a centre and 1 point on a share nine times in ten, but another choice of orbitals often changes a share by 10 to 60% of itself, and typically moves a centre by 0.1 eV, or by 0.3 for an early metal's d and 0.7 for a metal's p."}, "notes": ["Our DFT code projects the states on free atoms' orbitals, made orthogonal by Löwdin's method, and our own script averages over energy, so counts and shares are approximate.", "A shell's centre is the mean energy of the middle 80% of its filled states, over all its element's atoms, and its marks are the means around their 10% and 90% points. Its count includes its share of the bonds, so a formally empty shell has one too.", "Energies are from the Fermi level, and states are counted down to −17 eV. A shell may have gaps between its marks, so its centre is a mean and needn't be a level. Weight in a distant band can pull a mark far out, and the centre too.", "Densities of states are of both spins, and are converged to about 5%, except beside narrow peaks and in dips. Those at the Fermi level are averaged over about 0.1 eV, so beside a steep edge they take in its tail.", "The rest of the states lies in shells that aren't named, such as most elements' outer s, or in no orbital, as between the atoms. Most metals' empty p shells aren't projected on, so their neighbours' counts and shares take in part of that weight.", "The empty d shell of Sr is projected on for the shares, and not for the counts.", "The d shell of Sr is wide enough to take in part of the neighbours' states, so its weight at the Fermi level can be too high.", "These states are calculated without spin–orbit coupling, which would split In 5p."], "caution": "The crystal's structure or ground state is in some doubt; see the notes after the results.", "values": {"filled_shells": {"In 5s": {"electrons_per_atom": 1.7, "centre_eV": -5.03, "lower_mark_eV": -5.5, "upper_mark_eV": -3.5}, "In 5p": {"electrons_per_atom": 3.4, "centre_eV": -0.8, "lower_mark_eV": -1.8, "upper_mark_eV": -0.2}, "Si 3p": {"electrons_per_atom": 4.0, "centre_eV": -1.46, "lower_mark_eV": -3.3, "upper_mark_eV": -0.2}}, "states_at_the_fermi_level_per_eV_per_atom": 0.37, "mean_states_per_eV_per_atom_in_ranges_from_the_fermi_level": {"−1.5 to 0 eV": 0.79, "−0.3 to 0 eV": 0.81, "0 to 0.3 eV": 0.34, "0 to 1.5 eV": 0.49}, "shares_at_the_fermi_level_percent": {"Sr 4d": 39, "Si 3p": 34, "In 5p": 21, "the rest": 5}, "states_at_the_fermi_level_per_eV_per_atom_of_its_element": {"Sr 4d": 0.23, "In 5s": 0.003, "In 5p": 0.62, "Si 3p": 0.5}}, "structure": {"cell": {"a": 8.251, "c": 16.394}, "sites": [["Sr", "4c", 0, 0, 0], ["Sr", "16l", 0.1771, 0.6771, 0.1347], ["In", "4a", 0, 0, 0.25], ["Si", "8h", 0.3939, 0.8939, 0]], "relaxed_in": "r²SCAN", "starting_structure": "a calculated one from the Alexandria database"}, "ground_state": {"method": "r²SCAN", "program": "our DFT code", "energy_above_hull_meV_per_atom": 0, "magnetic_order": "antiferromagnetic", "kind_of_order_is_decided_in_this_method": false}, "notes_on_the_results": {"notes": ["Within 1.5 eV of the Fermi level the density of states, per eV and atom and averaged over about 0.1 eV, is highest (1.07) at −0.35 eV. It stays above half of that from −1.23 to −0.08 eV. Within 1.5 eV of the Fermi level it is lowest (0.21) at +0.60 eV.", "The remaining notes are on the crystal's structure and ground state.", "The magnetic order is undecided, since the lowest states are too close to rank with confidence. DFT often gives a metal weak moments that the real one lacks, so this one's may not be real."]}, "run_times": {"this_property": ["Our DFT code, r²SCAN single point with density of states, 2 runs (32 atoms, 75 k-points, 256-point k-mesh for the density of states, spin-polarised): 2.7 to 3.5 min each on 16 vCPUs (AMD EPYC).", "Of these, the runs added for the analysis of the shells (methods run: r²SCAN) used 56 vCPU-minutes.", "Of these, the runs added for the analysis of the Fermi level (methods run: r²SCAN) used 43 vCPU-minutes.", "A calculation may also rest on runs that weren't added for it."]}}